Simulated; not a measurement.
{"formula": "Ge", "space_group": "Fd-3m", "property": "Bader charges", "method": {"name": "r²SCAN, with Bader's analysis of the density", "program": "our DFT code", "known_error": "In our tests on over 100 crystals, our DFT code's and VASP's mean charges of an element differed by 0.01 e in the median, and by about 0.3 e at most, in perchlorates, where our DFT code's match a calculation with all the electrons."}, "notes": ["A Bader charge is not an oxidation state: in a salt it's usually smaller, and in an alloy it also counts how the atoms share the space.", "Our own script averages the atoms' charges, and gives any maximum of the density on a bond between two like atoms of a non-metal or metalloid to those atoms."], "caution": "The crystal's structure or ground state is in some doubt; see the notes after the results.", "structure": {"origin_choice": 2, "cell": {"a": 5.673}, "sites": [["Ge", "8a", 0.125, 0.125, 0.125]], "relaxed_in": "r²SCAN", "starting_structure": "a measured one from the Crystallography Open Database"}, "values": {"mean_charges_e": {"Ge": 0.0}, "mean_basin_volumes_Å3": {"Ge": 22.8}}, "ground_state": {"method": "r²SCAN", "program": "our DFT code", "energy_above_hull_meV_per_atom": 0, "magnetic_order": "none"}, "notes_on_the_results": {"notes": ["The remaining notes are on the crystal's structure and ground state.", "In r²SCAN, a gap as narrow as this crystal's is often half the real one, or less."]}, "run_times": {"this_property": ["Our DFT code, r²SCAN single point with Bader charges (2 atoms, 9×9×9 k-mesh): 2 s on 4 vCPUs (AMD EPYC)."]}}